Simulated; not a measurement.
{"material": "amorphous SiO₂/largely crystalline HfO₂ with an oxide layer of 75% Gd and 25% Ge", "family": "dipole layers between amorphous silica and largely crystalline hafnia", "design": {"dopant": "Ge", "codopant": "Gd", "share": 75}, "added_cations_1e14_per_cm2": {"Gd": 5.44, "Ge": 1.81}, "method": "Learned potentials made this structure. NEP89 quenched the two films, and PET-MAD relaxed them, and then, with every mass set to 25 u, melted the middle of the stack at 5000 K, held it at 3200 K for 4.5 ps, cooled it to 1400 K in 9 ps and then to 100 K, and relaxed it. r²SCAN in VASP at 420 eV (PAW, Γ point, dipole correction) then relaxed it for up to 12 steps, towards 0.12 eV/Å. Atoms tagged 0 stayed where the potentials put them, and those tagged 2 moved as one body. A threshold shift is the vacuum step of a blank, which is the same stack with a layer of HfO₂, less this stack's. The learned potential is poor for open 4f shells, so it melted Y in place of Gd, and only the DFT relaxation tells the two apart. There Gd is trivalent, with its 4f electrons held in the core, so their levels are left out of the gap. Our DFT code has no PAW file of Eu, Gd or Yb with 4f in the core, so VASP calculated these cells. The undoped ones are our DFT code's.", "check_against_measurements": "This method missed its check: for six elements, differences between mean shifts were 0.32 V off, where 0.25 was allowed and predicting no change gives 0.44. That supports a large change's direction, and not its size. The other quantities are unchecked. Measured with Gd alone, in other stacks: about −0.35 V from a cap of unknown dose, though +0.11 V without the gate's silicon overlayer (Caraveo-Frescas et al., Applied Physics Letters, 2012). No measured shift was compared for Ge.", "limits": "There is no silicon channel, gate metal or fixed charge, and the layer was put at the interface by hand. The potentials have no explicit long-range electrostatics. PET-MAD's energies favour large dipoles more than r²SCAN's do, so it probably exaggerates differences between layers. The slab's free faces can set its gap. The melt's height is fixed by an assumed volume for each oxide, which the added thickness mostly repeats.", "note": "This is one small glass. Its step scatters from glass to glass by 0.6 to 1.2 V, depending on the layer, so only the mean of many is a prediction. A state's shares are of its weight inside VASP's PAW spheres, and another division would give other shares.", "zero_of_the_shifts": "The blank only adds HfO₂ to HfO₂, which should shift nothing, yet its vacuum step lies 0.26 ± 0.05 V from that of the stack with no layer, for an unknown cause. So the zero of these shifts is unsure by about that much, and those from the blank were mostly more negative than the measured ones.", "threshold_shift_of_all_cells_V": {"mean": -0.382, "standard_error": 0.074, "cells": 127, "mean_from_the_stack_with_no_layer": -0.122}, "r2SCAN": {"vacuum_step_hafnia_less_silica_eV": -1.067, "slab_gap_eV": 3.514, "highest_filled_state_shares": {"O": 0.89, "Si": 0.0, "Hf": 0.07, "Ge": 0.0, "Gd": 0.04}, "lowest_empty_state_shares": {"O": 0.48, "Si": 0.05, "Hf": 0.04, "Ge": 0.33, "Gd": 0.11}, "threshold_shift_V": 0.013, "largest_force_left_eV_per_angstrom": 0.293, "dopants": {"Gd": {"effective_coordination_number": 5.51, "oxygen_bond_angstrom": 2.329, "share_of_its_oxygens_on_Si": 0.32, "share_of_its_oxygens_on_Hf": 0.6}, "Ge": {"effective_coordination_number": 3.88, "oxygen_bond_angstrom": 1.759, "share_of_its_oxygens_on_Si": 0.57, "share_of_its_oxygens_on_Hf": 0.14}}, "Si_O_Si_bridges": 43, "oxygens_on_one_Si": 10, "O_O_bonds": 0}, "structure_from_the_learned_potentials": {"cell_angstrom": [10.5, 10.5, 29.0], "elements": "O Si O O O Si Si Si Si O O Si O O Si O O Si O O O Si O O O O O Si Si Si O O O O O Si O Si O Si O O O Si Si O O O Si Si O O Si O Si O O O O O O Si O O Si O O O O O O Si Hf O O Hf O Hf O Hf O O Hf O Hf O O O O O Hf Hf Hf O O Hf O O O Hf O Hf O Hf O O O O Hf Hf Hf Hf O Hf O O O Hf O O O O O Hf O Hf O O O O Hf O O O O Hf O O O O O Hf O O O O O Ge O O Gd Gd O O O Gd O Gd Gd O Gd O Ge O O", "tags": "000101101000011110101101111000110100010111000001100111101000011001010111222211211122221111112221221122221111221112222112212122111112211121222211111111111111111111111", "positions_angstrom": [[9.705, 2.914, 5.308], [5.353, 4.503, 6.719], [2.316, 9.972, 5.833], [6.24, 2.917, 10.177], [0.91, 6.389, 7.649], [9.268, 6.172, 12.081], [6.271, 9.284, 11.041], [0.956, 6.766, 6.049], [2.462, 4.439, 11.223], [6.154, 0.969, 7.914], [7.594, 1.298, 5.746], [10.492, 2.656, 8.458], [0.578, 3.699, 7.363], [9.236, 8.696, 9.919], [4.812, 2.488, 10.851], [1.527, 7.383, 9.964], [2.046, 9.955, 10.216], [9.18, 1.547, 6.085], [7.517, 10.391, 10.951], [6.654, 5.392, 6.34], [3.936, 3.756, 11.284], [2.342, 8.484, 10.871], [1.204, 1.643, 8.836], [1.944, 8.608, 12.464], [8.984, 6.328, 10.476], [3.871, 7.986, 10.935], [10.2, 7.025, 13.066], [7.882, 5.614, 7.345], [3.874, 9.891, 6.369], [2.011, 6.292, 8.834], [1.377, 3.24, 11.582], [6.248, 5.36, 10.73], [5.508, 2.968, 6.202], [2.408, 5.564, 12.372], [10.183, 0.298, 5.735], [0.75, 9.684, 6.298], [4.953, 0.424, 5.667], [8.207, 7.478, 9.6], [9.308, 1.839, 7.683], [6.597, 5.24, 12.31], [10.106, 0.463, 10.102], [6.817, 7.948, 10.268], [0.666, 5.363, 5.226], [6.073, 1.426, 6.349], [3.725, 6.947, 6.532], [9.153, 5.271, 6.5], [5.13, 4.514, 8.34], [2.181, 4.91, 9.678], [10.268, 3.338, 11.364], [10.303, 4.247, 6.042], [4.221, 5.457, 6.074], [9.944, 3.401, 9.791], [0.963, 0.112, 9.244], [9.46, 10.126, 12.471], [6.333, 4.351, 9.442], [3.804, 10.355, 7.934], [9.339, 2.197, 12.029], [2.442, 7.147, 5.596], [4.506, 8.368, 6.294], [0.769, 9.697, 7.932], [0.193, 8.203, 5.832], [9.058, 10.02, 10.823], [8.237, 0.668, 18.685], [7.91, 7.113, 7.996], [4.909, 0.551, 8.883], [5.26, 10.043, 10.06], [7.689, 4.542, 8.566], [4.086, 1.721, 9.654], [3.37, 6.848, 8.128], [5.933, 8.991, 12.595], [9.911, 4.679, 12.219], [9.1, 1.112, 13.181], [0.894, 6.41, 23.335], [0.886, 2.408, 21.767], [0.894, 4.934, 21.951], [4.392, 1.156, 23.348], [4.792, 8.189, 14.93], [3.299, 8.041, 16.198], [2.643, 5.26, 23.767], [0.934, 2.419, 19.638], [8.855, 9.124, 15.228], [9.619, 8.384, 19.886], [6.141, 3.82, 22.241], [6.144, 0.008, 23.774], [0.89, 1.153, 23.347], [7.89, 10.187, 21.953], [8.17, 5.988, 18.201], [2.606, 3.464, 20.148], [4.866, 3.453, 17.742], [5.986, 0.234, 16.408], [7.777, 2.352, 19.602], [2.339, 10.132, 18.364], [7.892, 6.409, 23.338], [4.388, 7.657, 21.76], [0.892, 10.188, 21.946], [9.67, 4.649, 17.646], [2.64, 2.45, 23.722], [7.887, 2.41, 21.762], [3.119, 1.542, 18.417], [6.328, 4.914, 18.052], [6.144, 7.7, 23.715], [7.891, 1.158, 23.346], [4.393, 10.185, 21.959], [2.642, 3.818, 22.246], [2.404, 2.5, 15.402], [2.563, 8.97, 20.113], [9.61, 3.306, 20.088], [7.622, 8.682, 17.916], [6.142, 9.071, 22.243], [9.641, 9.074, 22.232], [0.61, 2.185, 15.917], [4.398, 2.692, 19.552], [1.676, 7.524, 15.062], [4.392, 6.404, 23.342], [2.636, 7.702, 23.713], [9.634, 2.454, 23.724], [7.888, 7.659, 21.753], [1.116, 7.303, 19.636], [0.733, 0.51, 19.35], [9.643, 5.265, 23.765], [4.391, 4.933, 21.952], [6.154, 5.351, 16.082], [9.642, 7.705, 23.703], [4.304, 7.614, 19.543], [4.388, 2.406, 21.762], [2.64, 9.071, 22.238], [1.209, 8.451, 17.922], [0.32, 2.942, 17.804], [3.378, 5.511, 15.059], [6.244, 8.853, 20.12], [7.755, 7.509, 19.55], [9.643, 0.01, 23.763], [6.142, 5.258, 23.766], [0.334, 5.738, 18.705], [7.867, 3.499, 17.927], [6.285, 10.158, 18.365], [2.637, 0.008, 23.766], [5.967, 6.366, 19.43], [7.891, 4.937, 21.95], [0.894, 7.659, 21.749], [6.139, 2.451, 23.717], [9.64, 3.822, 22.246], [5.89, 1.283, 19.512], [2.795, 6.397, 19.971], [0.628, 0.401, 16.733], [3.072, 10.028, 16.39], [4.383, 9.461, 18.481], [4.966, 4.881, 14.942], [4.0, 6.972, 17.648], [7.504, 1.148, 13.734], [1.229, 5.53, 14.28], [4.115, 1.627, 16.358], [6.189, 3.754, 20.044], [7.106, 3.751, 12.726], [5.331, 5.581, 13.275], [6.759, 9.366, 14.793], [7.771, 6.249, 12.73], [0.219, 8.916, 14.098], [9.682, 9.7, 17.841], [5.175, 1.66, 12.221], [3.944, 7.48, 12.964], [10.374, 4.395, 15.735], [6.268, 2.386, 13.368], [5.291, 3.032, 14.709], [10.137, 1.302, 14.354]]}, "structure_after_r2SCAN": {"cell_angstrom": [10.5, 10.5, 29.0], "elements": "O Si O O O Si Si Si Si O O Si O O Si O O Si O O O Si O O O O O Si Si Si O O O O O Si O Si O Si O O O Si Si O O O Si Si O O Si O Si O O O O O O Si O O Si O O O O O O Si Hf O O Hf O Hf O Hf O O Hf O Hf O O O O O Hf Hf Hf O O Hf O O O Hf O Hf O Hf O O O O Hf Hf Hf Hf O Hf O O O Hf O O O O O Hf O Hf O O O O Hf O O O O Hf O O O O O Hf O O O O O Ge O O Gd Gd O O O Gd O Gd Gd O Gd O Ge O O", "tags": "000101101000011110101101111000110100010111000001100111101000011001010111222211211122221111112221221122221111221112222112212122111112211121222211111111111111111111111", "positions_angstrom": [[9.705, 2.914, 5.308], [5.353, 4.503, 6.719], [2.316, 9.972, 5.833], [6.24, 2.885, 10.134], [0.91, 6.389, 7.649], [9.279, 6.133, 12.147], [6.272, 9.268, 11.018], [0.956, 6.766, 6.049], [2.452, 4.367, 11.168], [6.154, 0.969, 7.914], [7.594, 1.298, 5.746], [10.492, 2.656, 8.458], [0.578, 3.699, 7.363], [9.236, 8.668, 9.777], [4.811, 2.451, 10.798], [1.528, 7.386, 9.953], [2.106, 9.961, 10.176], [9.18, 1.547, 6.085], [7.528, 10.37, 10.856], [6.654, 5.392, 6.34], [3.929, 3.705, 11.256], [2.361, 8.492, 10.838], [1.204, 1.643, 8.836], [1.929, 8.62, 12.415], [8.983, 6.345, 10.544], [3.875, 7.954, 10.92], [10.231, 6.937, 13.151], [7.882, 5.614, 7.345], [3.874, 9.891, 6.369], [2.011, 6.292, 8.834], [1.369, 3.176, 11.55], [6.293, 5.318, 10.727], [5.508, 2.968, 6.202], [2.374, 5.493, 12.311], [10.183, 0.298, 5.735], [0.75, 9.684, 6.298], [4.953, 0.424, 5.667], [8.202, 7.441, 9.6], [9.308, 1.839, 7.683], [6.617, 5.121, 12.306], [10.139, 0.41, 10.105], [6.815, 7.924, 10.262], [0.666, 5.363, 5.226], [6.073, 1.426, 6.349], [3.725, 6.947, 6.532], [9.153, 5.271, 6.5], [5.13, 4.514, 8.34], [2.17, 4.888, 9.644], [10.253, 3.275, 11.361], [10.303, 4.247, 6.042], [4.221, 5.457, 6.074], [9.925, 3.382, 9.79], [0.992, 0.109, 9.238], [9.42, 9.917, 12.377], [6.336, 4.332, 9.431], [3.804, 10.355, 7.934], [9.378, 2.093, 12.02], [2.442, 7.147, 5.596], [4.506, 8.368, 6.294], [0.769, 9.697, 7.932], [0.193, 8.203, 5.832], [9.063, 9.937, 10.737], [7.958, 0.202, 18.38], [7.91, 7.113, 7.996], [4.909, 0.551, 8.883], [5.246, 10.036, 10.058], [7.689, 4.542, 8.566], [4.063, 1.733, 9.59], [3.37, 6.848, 8.128], [5.976, 8.963, 12.575], [9.9, 4.613, 12.22], [9.102, 0.905, 13.058], [0.644, 5.902, 23.001], [0.636, 1.9, 21.433], [0.644, 4.426, 21.617], [4.142, 0.648, 23.013], [4.991, 7.697, 14.876], [3.566, 7.507, 16.135], [2.393, 4.752, 23.433], [0.658, 1.916, 19.371], [9.007, 8.875, 15.287], [9.389, 7.962, 19.604], [5.891, 3.312, 21.907], [5.894, -0.5, 23.439], [0.64, 0.645, 23.013], [7.64, 9.679, 21.619], [7.878, 5.561, 17.97], [2.348, 2.924, 19.806], [4.631, 3.066, 17.469], [5.859, -0.187, 16.153], [7.491, 1.91, 19.27], [2.134, 9.655, 17.91], [7.642, 5.901, 23.004], [4.138, 7.149, 21.425], [0.642, 9.68, 21.611], [9.354, 4.199, 17.407], [2.39, 1.942, 23.387], [7.637, 1.902, 21.427], [3.082, 0.95, 18.078], [5.976, 4.618, 17.838], [5.894, 7.191, 23.381], [7.641, 0.65, 23.011], [4.143, 9.676, 21.624], [2.392, 3.31, 21.911], [2.287, 2.245, 15.17], [2.4, 8.499, 19.763], [9.34, 2.818, 19.785], [7.371, 8.217, 17.584], [5.892, 8.563, 21.909], [9.391, 8.566, 21.897], [0.531, 1.902, 15.732], [4.167, 2.216, 19.232], [1.972, 7.261, 14.84], [4.142, 5.896, 23.008], [2.386, 7.194, 23.378], [9.384, 1.946, 23.389], [7.638, 7.151, 21.418], [0.864, 6.881, 19.304], [0.572, 0.033, 18.983], [9.393, 4.757, 23.431], [4.141, 4.425, 21.618], [6.272, 4.899, 15.828], [9.392, 7.197, 23.368], [4.126, 7.044, 19.301], [4.138, 1.898, 21.428], [2.39, 8.562, 21.903], [0.994, 7.969, 17.583], [0.058, 2.518, 17.579], [3.364, 5.17, 15.006], [5.972, 8.433, 19.788], [7.534, 7.076, 19.26], [9.393, -0.498, 23.429], [5.892, 4.75, 23.432], [-0.016, 5.335, 18.462], [7.585, 3.083, 17.666], [6.078, 9.683, 18.069], [2.387, -0.5, 23.432], [5.839, 5.892, 19.46], [7.641, 4.429, 21.616], [0.644, 7.151, 21.414], [5.889, 1.943, 23.382], [9.39, 3.314, 21.912], [5.634, 0.803, 19.175], [2.543, 5.914, 19.479], [0.646, 0.008, 16.435], [2.959, 9.535, 15.968], [4.154, 8.639, 17.91], [4.949, 4.563, 14.796], [4.359, 6.13, 17.425], [7.553, 0.994, 13.656], [1.194, 5.292, 14.23], [4.01, 1.224, 16.021], [5.92, 3.263, 19.756], [7.14, 3.624, 12.686], [5.275, 5.364, 13.178], [6.877, 8.942, 14.704], [7.762, 6.153, 12.787], [0.51, 8.922, 14.241], [9.476, 9.288, 17.497], [5.207, 1.537, 12.087], [3.819, 7.29, 12.938], [10.218, 4.0, 15.554], [6.321, 2.203, 13.253], [5.208, 2.729, 14.525], [10.186, 0.946, 14.202]]}, "run_times": ["melt and quench of 2 cells with the learned potential PET-MAD, 64 runs (165 atoms): 3,140 to 6,475 s each on 4 vCPUs (AMD EPYC, Intel Xeon).", "r²SCAN relaxation in VASP, 128 runs (165 atoms): 1,196 to 7,557 s each on 16 vCPUs (AMD EPYC, Intel Xeon).", "HSE06 single point in VASP, 4 runs (165 atoms): 1,632 to 2,377 s each on 16 vCPUs (AMD EPYC)."]}